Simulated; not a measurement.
{"formula": "PrRu4P12", "space_group": "Im-3", "property": "the elastic constants, and the bulk, shear and Young's moduli", "method": {"name": "small strains, starting from the crystal as relaxed in MS2", "program": "VASP 6.6.1", "run_in": "MS2", "as_run": ["VASP strained the relaxed crystal, in MS2."], "in_general": "The cell is strained slightly along each independent direction, its atoms are relaxed, and the elastic constants are read from the stresses, in the ground state's own method and magnetic order. The moduli are Hill's means for a dense polycrystal at 0 K. They say how a perfect crystal gives at first, and nothing of when it yields or breaks. Our DFT code, VASP or ABINIT gives the forces and stresses, and our own scripts fit the constants to them. Outside our DFT code they also relax the atoms, and they correct VASP's stress for its cutoff.", "caveats": ["Our PAW files hold the 4f electrons of Pr in the core, as those of a trivalent ion, so its 4f moments and levels are left out unless a method treats that shell by name."]}, "notes": ["VASP strained the relaxed crystal, in MS2."], "values": {"bulk_modulus_in_GPa": 177, "shear_modulus_in_GPa": 108, "Young's_modulus_in_GPa": 269}, "structure": {"cell": {"a": 8.053}, "sites": [["Pr", "2a", 0, 0, 0], ["Ru", "8c", 0.25, 0.25, 0.25], ["P", "24g", 0, 0.1415, 0.3595]], "relaxed_in": "MS2", "starting_structure": "a calculated one from the Materials Project"}, "notes_on_the_results": {"notes": ["Elastic constants in GPa (atoms relaxed under strains of about 2%): C₁₁ = 314, C₁₂ = 108, C₄₄ = 111.", "A polycrystal, by Hill's mean: bulk modulus 177 GPa, shear modulus 108 GPa, Young's modulus 269 GPa, Poisson's ratio 0.25."]}, "run_times": {"this_calculation": ["The learned potential PET-OMat, finite-difference Hessian to precondition DFT's relaxation, 2 runs (17 atoms): 9 s each on 4 vCPUs (AMD EPYC).", "VASP, MS2 relaxation in a fixed cell for the elastic constants, 2 runs (17 atoms, 9×9×9 k-mesh): 27 min (3 steps) and 28 min (4 steps) on 32 vCPUs (AMD EPYC).", "Together these used 29 vCPU-hours."]}}